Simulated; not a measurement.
{"formula": "HoCoC2", "space_group": "Amm2", "property": "orbital make-up of the electronic states", "method": {"name": "r²SCAN, with Löwdin's projections of the states", "program": "our DFT code", "known_error": "In our tests on 61 crystals, our DFT code and VASP agreed within 0.05 eV on a centre and 1 point on a share nine times in ten, but another choice of orbitals often changes a share by 10 to 60% of itself, and typically moves a centre by 0.1 eV, or by 0.3 for an early metal's d and 0.7 for a metal's p."}, "notes": ["Our DFT code projects the states on free atoms' orbitals, made orthogonal by Löwdin's method, and our own script averages over energy, so counts and shares are approximate.", "A shell's centre is the mean energy of the middle 80% of its filled states, over all its element's atoms, and its marks are the means around their 10% and 90% points. Its count includes its share of the bonds, so a formally empty shell has one too.", "Energies are from the Fermi level, and states are counted down to −12 eV, or −17 for Ho 5d and C 2p. A shell may have gaps between its marks, so its centre is a mean and needn't be a level. Weight in a distant band can pull a mark far out, and the centre too.", "Densities of states are of both spins, and are converged to about 5%, except beside narrow peaks and in dips. Those at the Fermi level are averaged over about 0.1 eV, so beside a steep edge they take in its tail.", "The rest of the states lies in shells that aren't named, such as most elements' outer s, or in no orbital, as between the atoms. Most metals' empty p shells aren't projected on, so their neighbours' counts and shares take in part of that weight.", "The d shell of Ho is wide enough to take in part of the neighbours' states, so its weight in the filled states and at the Fermi level can be too high.", "The remaining notes are on the crystal's structure and ground state.", "Ho is calculated as trivalent, with its 4f electrons held in the core, so their moment and levels are left out. Its PAW file is pslibrary's, regenerated with an added f projector that was set by agreement with VASP."], "values": {"filled_shells": {"Ho 5d": {"electrons_per_atom": 2.0, "centre_eV": -3.98, "lower_mark_eV": -10.8, "upper_mark_eV": -0.9}, "Co 3d": {"electrons_per_atom": 7.8, "centre_eV": -1.87, "lower_mark_eV": -4.7, "upper_mark_eV": -0.5}, "C 2p": {"electrons_per_atom": 3.3, "centre_eV": -5.21, "lower_mark_eV": -10.1, "upper_mark_eV": -1.8}}, "states_at_the_fermi_level_per_eV_per_atom": 0.35, "mean_states_per_eV_per_atom_in_ranges_from_the_fermi_level": {"−1.5 to 0 eV": 0.69, "−0.3 to 0 eV": 0.37, "0 to 0.3 eV": 0.32, "0 to 1.5 eV": 0.29}, "shares_at_the_fermi_level_percent": {"Co 3d": 58, "C 2p": 19, "Ho 5d": 17, "the rest": 6}, "states_at_the_fermi_level_per_eV_per_atom_of_its_element": {"Ho 5d": 0.24, "Co 3d": 0.8, "C 2p": 0.13}}, "structure": {"cell": {"a": 3.529, "b": 4.461, "c": 5.944}, "sites": [["Ho", "2a", 0, 0, 0], ["Co", "2b", 0.5, 0, 0.3845], ["C", "4e", 0.5, 0.1542, 0.693]], "relaxed_in": "r²SCAN", "starting_structure": "a calculated one from the Materials Project"}, "ground_state": {"method": "r²SCAN", "program": "our DFT code", "energy_above_hull_meV_per_atom": 0, "magnetic_order_without_4f_moments": "none"}, "notes_on_the_results": {"notes": ["Within 1.5 eV of the Fermi level the density of states, per eV and atom and averaged over about 0.1 eV, is highest (1.14) at −1.15 eV. It stays above half of that from −1.43 to −0.88 eV. Within 1.5 eV of the Fermi level it is lowest (0.23) at +0.60 eV."]}, "run_times": {"this_property": ["Our DFT code, r²SCAN single point with density of states (4 atoms, 10×10×10 k-mesh, 6,156-point k-mesh for the density of states): 46 s on 4 vCPUs (AMD EPYC)."]}}